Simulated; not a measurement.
{"formula": "SbTeI", "space_group": "C2/m", "property": "relaxed structure and ground state", "method": {"name": "LDA", "program": "dft", "in_general": "The crystal is relaxed with density functional theory in a plane-wave PAW code, using LDA, the local density approximation, with spin. DFT starts from a learned potential's guess (PET-MAD or PET-OMat) where that lies near the starting structure, and from the starting structure too where the guess goes far. A few collinear magnetic orders are tried wherever a moment survives, and the relaxation keeps the starting symmetry unless such an order lowers it. All this is at 0 K, for perfectly ordered crystals, without zero-point energy, spin–orbit coupling, a Hubbard U or long-range dispersion forces.", "caveats": ["Spin–orbit coupling, which is left out, may narrow this gap. In our tests on 207 iodides, pooled over methods from PBE and r²SCAN to hybrids and G₀W₀, it took 0.2 eV off the gap in the median, and up to 0.5.", "Its PAW files were made for PBE, and in tests two programs' LDA formation energies typically differed by 0.01 eV per atom, and by 0.02 in oxides.", "It is sometimes given in P-1, a subgroup of this structure's C2/m."]}, "values": {"volume_Å3_per_atom": 32.95, "density_g_per_cm3": 6.32, "formation_energy_eV_per_atom": -0.213, "band_gap_eV": 0.58, "least_direct_gap_eV": 0.91, "magnetic_order": "none"}, "structure": {"cell": {"a": 13.43, "b": 4.173, "c": 8.999, "beta": 128.38}, "sites": [["Sb", "4i", 0.1325, 0, 0.2489], ["Te", "4i", 0.1725, 0, 0.5973], ["I", "4i", 0.4166, 0, 0.1334]], "relaxed_in": "LDA", "starting_structure": "a measured one from the Crystallography Open Database", "before_relaxation": {"space_group": "C2/m", "cell": {"a": 13.676, "b": 4.228, "c": 9.194, "beta": 128.59}, "sites": [["Sb", "4i", 0.1342, 0, 0.2534], ["Te", "4i", 0.174, 0, 0.5944], ["I", "4i", 0.4184, 0, 0.1365]]}}, "measured": ["Measured at an unlisted temperature: a = 13.676 Å, b = 4.228 Å, c = 9.194 Å and β = 128.59° (Ibanez et al., Journal of Solid State Chemistry, 1983; COD 1008205). The relaxed volume is 4.9% smaller. In the measured cell, the relaxed fractional coordinates put every atom within 0.05 Å of its measured place."], "notes_on_the_results": {"notes": ["Relaxed SbTeI: space group C2/m, 6 atoms in the primitive cell, 32.95 Å³ per atom, 6.32 g/cm³", "Neighbours: Sb has 3 Te (1 at 2.83 and 2 at 2.94 Å), 4 I (2 at 3.18 and 2 at 3.72 Å) and 1 Sb at 3.60 Å. Te has 3 Sb (1 at 2.83 and 2 at 2.94 Å). I has 4 Sb (2 at 3.18 and 2 at 3.72 Å, the nearest two 82° apart).", "The strongest bonds, judged by their lengths, form chains, and the shortest contact between those is Sb–Sb at 3.60 Å.", "Formation energy: −0.213 eV per atom, from rhombohedral Sb (space group R-3m), trigonal Te (space group P3_121) and solid I₂ (space group Cmce).", "Magnetism: no moments survive from a start with parallel spins.", "Band gap (LDA): 0.58 eV, indirect, from a point near k = (0, 0.13, 0) to a point near k = (0.36, 0, 0.35). The least direct gap is 0.91 eV, at a point near k = (0.4, 0, 0.33). Spin–orbit coupling, which is left out, may narrow this gap. In our tests on 207 iodides, pooled over methods from PBE and r²SCAN to hybrids and G₀W₀, it took 0.2 eV off the gap in the median, and up to 0.5. Here k is in the reciprocal axes of the conventional cell."]}, "run_times": {"this_calculation": ["LDA single point (6 atoms, 48 k-points, spin-polarised): 8 s on 4 vCPUs (AMD EPYC).", "LDA relaxation, 2 runs (6 atoms): 14 s (108 k-points, 4 steps) and 36 s (81 k-points, 12 steps) on 4 vCPUs (AMD EPYC).", "LDA relaxation (6 atoms, 225 k-points, 7 steps): 15 s on 16 vCPUs (AMD EPYC).", "LDA single point with band energies, 5 runs (6 atoms, 135 k-points): from 4 s (bands at 6 k-points) to 39 s (bands at 184 k-points) on 4 vCPUs, summing to 73 s.", "Together these used 13 vCPU-minutes."]}}